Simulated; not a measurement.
{"formula": "MgGaSb", "space_group": "Pnma", "property": "electric field gradients and quadrupole couplings", "method": {"name": "r²SCAN", "program": "dft", "known_error": "In our tests on 74 crystals, 83 quadrupole couplings of various elements lay typically 10% from the measured ones, and within 25% four times in five, though small ones can be far off."}, "notes": ["The gradients are for atoms at rest. Vzz is the tensor's principal value of largest size. A coupling is the size of eQVzz/h, for the isotope's tabulated quadrupole moment Q (Stone, IAEA, INDC(NDS)-0833, 2021).", "Spin–orbit coupling is left out, which can move the gradients at and beside Sb. In our tests it moved some heavy elements' by next to nothing, and Bi's in Bi₂Se₃ by over half."], "caution": "Some of these results are doubtful; see the notes after them.", "values": {"sites": {"Mg": {"Vzz_1e21_V_per_m2": 0.22, "asymmetry": 0.4, "isotope": "25Mg", "quadrupole_coupling_size_MHz": 1.05, "highest_NQR_line_MHz": 0.306}, "Ga": {"Vzz_1e21_V_per_m2": -4.93, "asymmetry": 0.11, "isotope": "69Ga", "quadrupole_coupling_size_MHz": 20.4, "highest_NQR_line_MHz": 10.2}, "Sb": {"Vzz_1e21_V_per_m2": -5.58, "asymmetry": 0.33, "Vzz_axis": "towards a neighbouring Mg", "isotope": "121Sb", "quadrupole_coupling_size_MHz": 73.2, "highest_NQR_line_MHz": 21.5}}}, "structure": {"cell": {"a": 7.465, "b": 4.77, "c": 8.26}, "sites": [["Mg", "4c", 0.1312, 0.25, 0.0757], ["Ga", "4c", 0.0037, 0.25, 0.6881], ["Sb", "4c", 0.2377, 0.25, 0.4112]], "relaxed_in": "r²SCAN", "starting_structure": "a calculated one from the Alexandria database"}, "ground_state": {"method": "r²SCAN", "program": "dft", "energy_above_hull_meV_per_atom": 184, "magnetic_order": "none"}, "notes_on_the_results": {"notes": ["By Löwdin's projections, Sb's p orbital along the axis of Vzz holds 1.42 electrons, and the two across it 1.32 each on average. These counts move charge from anions to cations, so they compare only between sites with like neighbours, and to about 0.03 electron. In our tests an imbalance of under 0.2 electron followed the gradient poorly.", "At Mg and Ga, a coarser mesh of k-points may change the gradient by up to a quarter, or by 0.04 × 10²¹ V/m² where it is small."]}, "run_times": {"this_property": ["r²SCAN single point with electric field gradients, 2 runs (12 atoms): 9 s (320 k-points) and 16 s (648 k-points) on 16 vCPUs (AMD EPYC).", "r²SCAN single point (12 atoms, 320 k-points): 17 s on 16 vCPUs (Intel Xeon).", "Together these used 11 vCPU-minutes."]}}